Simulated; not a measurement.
{"formula": "Cs2ThI2Br4", "space_group": "I4/mmm", "property": "effective masses", "method": {"name": "r²SCAN+rVV10 without spin–orbit coupling or phonons, as the bare bands' conductivity masses, averaged over each edge's carriers at 300 K", "program": "The DFT code and BoltzTraP2 26.3.1"}, "notes": ["A carrier's mass is the harmonic mean over directions.", "The distance to the next band is the least at one k-point, among the states within 0.1 eV of the edge.", "A density-of-states mass gives the effective density of states at 300 K, and can lie under the conductivity mass where a band isn't parabolic.", "Spin–orbit coupling splits a degenerate valence top, and can make the holes' density-of-states mass lighter.", "Values are capped at 50 mₑ. A heavier mass is only rough, and the interpolation's noise can make it far too light.", "In reality an actinide's 5f bands are much changed by spin–orbit coupling and by correlation, which are left out, so the figures for any edge that is made of them are only a rough guide.", "Coordinates of k are in the reciprocal axes of the conventional cell.", "The remaining notes are on the crystal's structure and ground state.", "The gap of a halide in r²SCAN+rVV10 is typically 25 to 35% too narrow, by our tests.", "With spin–orbit coupling a gap in r²SCAN+rVV10 is usually too narrow, so it needn't be nearer the real one than the gap without."], "caution": "Some of these results are doubtful; see the notes after them.", "structure": {"cell": {"a": 8.015, "c": 11.608}, "sites": [["Cs", "4d", 0, 0.5, 0.25], ["Th", "2a", 0, 0, 0], ["I", "4e", 0, 0, 0.2648], ["Br", "8h", 0.2491, 0.2491, 0]], "relaxed_in": "r²SCAN+rVV10", "starting_structure": "a calculated one from the Alexandria database"}, "values": {"electron_mass_mₑ": "over 50", "electron_masses_by_direction_mₑ": {"in the ab plane": "over 50", "along c": 50}, "electron_density_of_states_mass_mₑ": 16, "effective_density_of_conduction_states_at_300_K_per_cm3": 1.7e+21, "conduction_bottom_at": "Γ", "distance_to_the_next_conduction_band_eV": 0.06, "hole_mass_mₑ": 1.5, "hole_masses_by_direction_mₑ": {"in the ab plane": 2.2, "along c": 0.89}, "hole_density_of_states_mass_mₑ": 3.2, "effective_density_of_valence_states_at_300_K_per_cm3": 1.4e+20, "valence_top_at": "Γ", "distance_to_the_next_valence_band_eV": 0.0}, "ground_state": {"method": "r²SCAN+rVV10", "program": "dft", "energy_above_hull_meV_per_atom": 7, "magnetic_order": "none"}, "notes_on_the_results": {"notes": ["Electrons, whose edge lies at Γ: 55 mₑ in the ab plane and 49.7 along c, with a harmonic mean of 53. Their density-of-states mass, with all bands and valleys, is 16.4 mₑ. At the edge's own wavevector, the next band lies 0.06 eV higher. Among the states within 0.1 eV of the edge, that vertical distance is no smaller.", "Two bands meet at the valence top, to within 5 meV.", "With spin–orbit coupling the conduction bottom is at a point near k = (0.17, 0.17, 0), so the electrons' masses may differ from these."], "on_the_method": {"known_error": "We have no test on bands as narrow as its electrons', whose masses depend strongly on the functional, and whose real carriers often hop as small polarons."}}, "run_times": {"this_property": ["r²SCAN+rVV10 single point with band energies, 3 runs (9 atoms, 3×3×3 k-mesh): from 9 s (bands at 1 k-point) to 14 s (bands at 18 k-points) on 4 vCPUs (Intel Xeon), summing to 34 s.", "r²SCAN+rVV10 single point with band energies, 4 runs (9 atoms, 3×3×3 k-mesh): from 10 s (bands at 222 k-points) to 22 s (bands at 320 k-points) on 16 vCPUs, summing to 59 s.", "BoltzTraP2, band interpolation and Boltzmann transport (9 atoms, 15 bands, 321 irreducible k-points): 13 s on 4 vCPUs (AMD EPYC).", "Together these used 19 vCPU-minutes."]}}